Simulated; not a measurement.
{"material": "Fm-3m HoS(100) on Pnma SrRuO₃(010)", "family": "joints between two conductors", "design": {"substrate": "SrRuO3", "film": "HoS", "fit": 1}, "method": "One abrupt interface between two stoichiometric slabs in vacuum, at 0 K, with the film strained to the substrate. Indices are on the axes of each space group's standard setting. Each crystal was relaxed beforehand in r²SCAN+rVV10 in VASP. The learned potential PET-MAD ranked its faces and endings, and with D3 chose the arrangement, and but for magnetic metals and some other magnets set the film's thinning and inner displacements and each slab's far face, which DFT holds as they are. r²SCAN+rVV10 in our DFT code (PAW, 480 eV, dipole correction) relaxed up to 6 Å on each side of the interface, and the same atoms of each slab alone, for up to three pairs of endings. The values are those of the pair with the highest work of separation less the cost of its two cuts, which is the potential's less what the bare slabs gain in DFT.", "check_against_measurements": {"summary": "The works were compared with published values for 30 pairs. The 6 pairs of solid elements, whose values rest on estimated surface energies, were 0.27 J/m² off (root mean square), but the 24 of a metal on a carbide, nitride or boride, mostly measured as liquid drops and then raised by 28% (the median by which the solid metals' calculated surface energies exceed their liquids' measured surface tensions), were 1.3 J/m² too high on average, and their differences hardly beat predicting none (1.15 against 1.26 J/m²). The work functions of 41 faces, nearly all of elements, were 0.31 eV off, and 0.11 eV too low on average. Works between other compounds, and the distance, are unchecked. About a fifth of the library was added after this comparison: most of its magnets, ordered alloys and semimetals, every crystal of over 24 atoms, and those with Pr, Nd or a noble gas.", "properties": {"work of separation": {"bar": "missed, with an error in a change of 1.18 J/m², against a bar of 0.45 and 1.44 for predicting no change", "least_change_taken_as_resolved": "1.45 J/m²"}, "contact potential": {"bar": "missed, with an error in a change of 0.41 eV, against a bar of 0.30 and 0.82 for predicting no change", "least_change_taken_as_resolved": "0.45 eV"}}}, "warnings": ["The 4f electrons of Ho are held in the core, as for a trivalent atom, by pslibrary's PAW files with an added f projector that was set by agreement with VASP.", "Nothing tests how far the two crystals would react in time, or whether this interface could be grown. Other faces, endings or oxygen contents can give very different values."], "caution": "Some of these results are doubtful; see the notes after them.", "substrate": {"formula": "SrRuO3", "space_group": "Pnma", "lattice_lengths_A": [5.531, 7.848, 5.568], "face": "(010)", "cells_in_the_ending": 1, "outer_planes_before_relaxing": "Ru₂O₂, O₂ at 0.5 Å, Sr₂O₂ at 2.2 Å", "on_the_relaxed_bare_face": "each element's outermost atom lies at a depth of 0.0 Å for O, 0.3 Å for Ru and 2.1 Å for Sr", "bare_work_function_eV": 4.78}, "film": {"formula": "HoS", "space_group": "Fm-3m", "lattice_lengths_A": [5.457, 5.457, 5.457], "face": "(100)", "cells_in_the_ending": 1, "outer_planes_before_relaxing": "HoS, HoS at 2.7 Å", "on_the_relaxed_bare_face": "each element's outermost atom lies at a depth of 0.0 Å for S and 0.4 Å for Ho", "note": "The lattice lengths are the unstrained crystal's, and the bare levels the strained film's.", "bare_work_function_eV": 2.36}, "fit": "2 cells of HoS(100) on 1 of SrRuO₃(010), with [010] along [100], in 30.8 Å² and 50 atoms; the film is strained by +2.0% and +1.4% in the plane and −0.2% along its normal", "values": {"work_of_separation_J_per_m2": 4.87, "shortest_distance_across_A": 2.12, "contact_potential_eV": -2.42}, "standard_errors": {}, "definitions": {"work_of_separation_J_per_m2": "The energy to part the interface into two relaxed slabs, with the film still strained.", "shortest_distance_across_A": "The shortest distance between an atom of the substrate and one of the film.", "contact_potential_eV": "The film's work function less the substrate's, on the bare faces that join."}, "search": ["the learned potential PET-MAD, with D3's dispersion, relaxed 32 placings of 2 pairs of endings, and has a work of separation of 4.59 J/m² for this one", "SrRuO₃ ends, before relaxing and in one cell of its face, in Ru₂O₂, O₂ at 0.5 Å, Sr₂O₂ at 2.2 Å", "HoS ends, before relaxing and in one cell of its face, in HoS, HoS at 2.7 Å", "the potential has no spin, and was given Y in place of Ho", "in the search, ferromagnetic SrRuO₃ kept its bulk's structure throughout"], "other_endings": [], "bonding": "shortest distance across 2.12 Å (Ho–O, the film's atom first); contacts within 1.17 times their covalent radii and 0.7 Å of both atoms' shortest: Ho–O 19.5 per nm² at 2.12–2.38 Å, S–Ru 6.5 per nm² at 2.41 Å", "structure": {"cell_A": [[5.532, 0.0, 0.0], [0.0, 5.568, 0.0], [0.0, 0.0, 38.4]], "symbols": "Sr Sr O O O O Ru Ru O O Sr Sr O O O O Ru Ru O O Sr Sr O O O O Ru Ru O O Ho S Ho S Ho S Ho S Ho S Ho S Ho S Ho S Ho S Ho S", "substrate_atoms": 30, "positions_from_the_learned_potential_A": [[5.41, 2.77, 7.57], [2.64, 0.02, 7.57], [2.79, 3.09, 7.57], [0.02, 5.26, 7.57], [3.99, 1.23, 9.3], [1.22, 1.55, 9.3], [0.0, 0.0, 9.53], [2.77, 2.78, 9.53], [1.54, 4.34, 9.75], [4.31, 4.01, 9.75], [0.12, 2.8, 11.49], [2.89, 5.55, 11.49], [2.75, 2.48, 11.49], [5.51, 0.31, 11.49], [4.31, 4.01, 13.23], [1.54, 4.34, 13.23], [2.77, 2.78, 13.45], [0.0, 0.0, 13.45], [1.22, 1.55, 13.68], [3.99, 1.23, 13.68], [5.41, 2.77, 15.42], [2.64, 0.02, 15.42], [2.79, 3.09, 15.42], [0.02, 5.26, 15.42], [3.99, 1.23, 17.15], [1.22, 1.55, 17.15], [0.0, 0.0, 17.38], [2.77, 2.78, 17.38], [1.54, 4.34, 17.6], [4.31, 4.01, 17.6], [2.87, 0.0, 30.54], [2.87, 2.78, 30.83], [2.87, 2.78, 27.98], [2.87, 5.57, 27.92], [2.87, 5.57, 25.2], [2.87, 2.78, 25.2], [2.87, 2.77, 22.48], [2.87, 5.55, 22.39], [2.96, 5.56, 18.81], [2.89, 2.68, 19.81], [0.11, 2.78, 30.54], [0.11, 0.0, 30.83], [0.11, 5.57, 27.98], [0.11, 2.78, 27.92], [0.11, 2.78, 25.2], [0.11, 5.57, 25.2], [0.1, 0.01, 22.48], [0.1, 2.8, 22.39], [0.19, 2.77, 18.8], [0.13, 0.09, 19.81]], "relaxed_positions_A": [[5.41, 2.77, 7.57], [2.64, 0.02, 7.57], [2.79, 3.09, 7.57], [0.02, 5.26, 7.57], [3.99, 1.23, 9.3], [1.22, 1.55, 9.3], [0.0, 0.0, 9.53], [2.77, 2.78, 9.53], [1.54, 4.34, 9.75], [4.31, 4.01, 9.75], [0.12, 2.8, 11.49], [2.89, 5.55, 11.49], [2.75, 2.48, 11.49], [5.51, 0.31, 11.49], [4.28, 4.03, 13.21], [1.52, 4.33, 13.21], [2.75, 2.77, 13.44], [-0.02, 0.01, 13.44], [1.21, 1.55, 13.65], [3.97, 1.23, 13.65], [5.36, 2.81, 15.29], [2.59, -0.02, 15.29], [2.79, 3.08, 15.41], [0.02, 5.27, 15.41], [3.78, 0.98, 17.16], [1.02, 1.8, 17.16], [0.04, 0.06, 17.43], [2.8, 2.72, 17.43], [1.68, 4.42, 17.68], [4.44, 3.93, 17.68], [2.89, 0.0, 30.52], [2.89, 2.78, 30.82], [2.89, 2.78, 27.96], [2.89, 5.57, 27.9], [2.89, 5.57, 25.19], [2.89, 2.78, 25.19], [2.89, 2.77, 22.42], [2.89, 5.55, 22.46], [3.07, 5.47, 18.88], [2.97, 2.63, 19.83], [0.12, 2.78, 30.52], [0.12, 0.0, 30.82], [0.12, 5.57, 27.96], [0.12, 2.78, 27.9], [0.12, 2.78, 25.19], [0.12, 5.57, 25.19], [0.12, 0.01, 22.42], [0.12, 2.8, 22.46], [0.31, 2.88, 18.88], [0.21, 0.15, 19.83]], "largest_force_eV_per_A": 0.049}, "notes_on_the_results": {"known_limit": "Where our DFT code holds a lanthanide's 4f shell in the core, it uses pslibrary's PAW files with an added f projector. That projector was set by agreement with VASP, so a repeat in VASP isn't wholly independent. "}, "run_times": ["structure search with the learned potential PET-MAD and D3 (50 atoms): 138 s on 16 vCPUs (AMD EPYC).", "r²SCAN+rVV10 relaxation of a slab in our DFT code, 3 runs (20 to 50 atoms): 37 to 337 s each on 16 vCPUs (AMD EPYC, Intel Xeon).", "r²SCAN+rVV10 single point of a slab in our DFT code, 3 runs (20 to 50 atoms): 24 to 399 s each on 16 vCPUs (Intel Xeon)."]}